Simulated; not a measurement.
{"formula": "Hf3Ge2", "space_group": "P4/mbm", "property": "surface energy and work function", "of": {"face": "(1 0 0)", "termination": "half a plane of Hf, with Ge at 0.93 Å beneath it as cut"}, "method": {"name": "r²SCAN on a slab", "program": "dft", "known_error": "In our r²SCAN tests, work functions were 0.2 eV too low on average and up to 0.7 (37 faces of 16 crystals), and five elements' mean surface energies within 21% of measurement; compounds' are untested."}, "notes": ["The surface stress is rough: in our test on one face of a metal, it went from 0.8 to 1.9 N/m with the mesh and the thickness.", "The cut leaves half of one plane on each side, and a face that ends in a whole plane can have very different values.", "The cut breaks 26.6 Hf–Hf (3.23 to 3.74 Å), 22.8 Hf–Ge (2.79 to 2.84 Å) and 3.8 Ge–Ge (2.63 Å) bonds per nm², for the two new faces together.", "The slab is bare and stoichiometric. A learned potential (PET-OMat) chose its cut and starting positions, from which r²SCAN relaxed it. A reconstruction may have been missed, and no other thickness was tried.", "The values leave out spin–orbit coupling."], "structure": {"cell": {"a": 7.115, "c": 3.703}, "sites": [["Hf", "2a", 0, 0, 0], ["Hf", "4h", 0.1698, 0.6698, 0.5], ["Ge", "4g", 0.3693, 0.8693, 0]], "relaxed_in": "r²SCAN", "starting_structure": "a calculated one from the Materials Project", "slab": {"atoms": 40, "thickness_A": 14.2, "surface_cell": {"a": 3.7, "b": 14.23, "gamma": 90.0}}}, "values": {"surface_energy_J_per_m2": 2.01, "work_function_eV": 3.74, "tensile_surface_stress_averaged_over_directions_N_per_m": 1.6, "outer_atoms_move_out_from_slab_middle_A": {"Hf": -0.16}}, "ground_state": {"method": "r²SCAN", "program": "dft", "energy_above_hull_meV_per_atom": 0, "magnetic_order": "none"}, "notes_on_the_results": {"notes": ["Another cut of this face gives 2.02 J/m², as the mean of its two sides."]}, "run_times": {"this_property": ["The learned potential PET-OMat, first guess at the structure, which DFT may not use (10 atoms): 11 s on 4 vCPUs (Intel Xeon).", "The learned potential PET-OMat, screening and relaxations of candidate slabs, 4 runs (at most 112 atoms): from 28 s (1 face) to 3.4 min (11 faces) on 16 vCPUs (AMD EPYC), summing to 5.2 min.", "r²SCAN relaxation in a fixed cell, 5 runs (cell with vacuum): from 4.5 min (30 atoms, 40 k-points, 4 steps) to 9.7 min (40 atoms, 30 k-points, 5 steps) on 16 vCPUs (AMD EPYC), summing to 36 min.", "r²SCAN single point, 9 runs: from 17 s (10 atoms, 1,152 k-points) to 4.5 min (40 atoms, 60 k-points, cell with vacuum) on 16 vCPUs (AMD EPYC), summing to 16 min.", "Together these used 15 vCPU-hours.", "These runs were for 5 cuts of its faces together."]}}